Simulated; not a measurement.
{"series": "Hf0.5Zr0.5O2 with 2n La on cation sites, n Ce on cation sites and n anion vacancies, in a cell of 32 formula units, stress-free", "what_changes": "the number n", "about": "These values are gathered from the members' own records, and the series may have further members that aren't given here. A pair of members is compared in the methods that have both. The methods disagree on it if two put it in opposite orders, each by more than any stated margin, and it's otherwise too close to tell if one is within that margin. Signs are counted likewise. A percentage is null where the mean size is within the margin. Agreement between methods doesn't show that they're right.", "quantities": [{"quantity": "the monoclinic (P2₁/c) phase's energy over the polar phase's, in meV per formula unit"}, {"quantity": "the tetragonal (P4₂/nmc) phase's energy over the polar phase's, in meV per formula unit"}, {"quantity": "the polar phase's gap, in eV", "methods_and_checks": ["DFT, from structures that the learned potential PET-MAD proposed. Each semilocal functional has its own relaxations, and any other method is a single point on those of r²SCAN+rVV10. The gap counts a defect's level. The nearest checks against measurements follow. The HSE06 gap, against a film of Hf0.5Zr0.5O2: 6% too high on 1 value (mark 10%). This met our marks."], "agreement": {"margin": 0.03, "all methods": {"on_each_pair's_order": {"agree": 3, "disagree": 0}}, "r²SCAN against r²SCAN+rVV10": {"on_each_pair's_order": {"agree": 3, "disagree": 0}, "mean_difference": -0.0233, "mean_absolute_difference_as_percent_of_the_mean_size": 0.8}, "PBEsol against r²SCAN+rVV10": {"on_each_pair's_order": {"agree": 3, "disagree": 0}, "mean_difference": -0.353, "mean_absolute_difference_as_percent_of_the_mean_size": 11.9}, "LDA against r²SCAN+rVV10": {"on_each_pair's_order": {"agree": 3, "disagree": 0}, "mean_difference": -0.313, "mean_absolute_difference_as_percent_of_the_mean_size": 10.6}, "HSE06 against r²SCAN+rVV10": {"on_each_pair's_order": {"agree": 3, "disagree": 0}, "mean_difference": 1.4, "mean_absolute_difference_as_percent_of_the_mean_size": 47.4}}}, {"quantity": "the barrier to uniform reversal by the tetragonal structure, in meV per formula unit"}, {"quantity": "the barrier to uniform reversal across the cation planes, in meV per formula unit"}, {"quantity": "the barrier on the lowest free path found, in meV per formula unit"}, {"quantity": "the polarisation that reverses by the tetragonal structure, in μC/cm²", "methods_and_checks": ["DFT, from structures that the learned potential PET-MAD proposed. Each semilocal functional has its own relaxations, and any other method is a single point on those of r²SCAN+rVV10. The nearest checks against measurements follow, for r²SCAN+rVV10. The polarisation by the tetragonal route, against spontaneous ones inferred from Y-doped HfO2 films: 12% off on 3 values (mark 20%). This met our marks. That polarisation, against √3 times the remanent one of (111) HfO2 films with Ce, Y or Zr: 2.1 times as large on 5 values (mark 20%); the changes are 46% off; 2 of 2 go the right way. This missed our marks. A remanent value counts only the part of a film that is polar and switches."], "agreement": {"margin": 0.3, "all methods": {"on_each_pair's_order": {"agree": 1, "disagree": 0}}, "r²SCAN against r²SCAN+rVV10": {"on_each_pair's_order": {"agree": 1, "disagree": 0}, "mean_difference": -1.7, "mean_absolute_difference_as_percent_of_the_mean_size": 3.4}, "PBEsol against r²SCAN+rVV10": {"on_each_pair's_order": {"agree": 1, "disagree": 0}, "mean_difference": 0.55, "mean_absolute_difference_as_percent_of_the_mean_size": 1.1}, "LDA against r²SCAN+rVV10": {"on_each_pair's_order": {"agree": 1, "disagree": 0}, "mean_difference": 2.2, "mean_absolute_difference_as_percent_of_the_mean_size": 4.4}}}, {"quantity": "the polarisation that reverses across the cation planes, in μC/cm²", "methods_and_checks": ["DFT, from structures that the learned potential PET-MAD proposed. Each semilocal functional has its own relaxations, and any other method is a single point on those of r²SCAN+rVV10. The nearest checks against measurements follow, for r²SCAN+rVV10. The polarisation by the tetragonal route, against spontaneous ones inferred from Y-doped HfO2 films: 12% off on 3 values (mark 20%). This met our marks. That polarisation, against √3 times the remanent one of (111) HfO2 films with Ce, Y or Zr: 2.1 times as large on 5 values (mark 20%); the changes are 46% off; 2 of 2 go the right way. This missed our marks. A remanent value counts only the part of a film that is polar and switches."], "agreement": {"margin": 0.3, "all methods": {"on_each_pair's_order": {"agree": 1, "disagree": 0}}, "r²SCAN against r²SCAN+rVV10": {"on_each_pair's_order": {"agree": 1, "disagree": 0}, "mean_difference": 1.1, "mean_absolute_difference_as_percent_of_the_mean_size": 1.6}, "PBEsol against r²SCAN+rVV10": {"on_each_pair's_order": {"agree": 1, "disagree": 0}, "mean_difference": -0.05, "mean_absolute_difference_as_percent_of_the_mean_size": 0.4}, "LDA against r²SCAN+rVV10": {"on_each_pair's_order": {"agree": 1, "disagree": 0}, "mean_difference": 0.0, "mean_absolute_difference_as_percent_of_the_mean_size": 0.9}}}]}